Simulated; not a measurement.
{"formula": "KNaNbOF5", "space_group": "P4/nmm", "property": "relaxed structure and formation energy", "method": {"name": "r²SCAN", "program": "dft", "known_error": "On oxides and halides in our tests, it missed measured formation enthalpies by 0.07 eV per atom and volumes by 1% on average. Its competing phases and elements may have used any of our builds. Put on one zero, their energies agreed within 0.13 meV per atom in nine of ten, but about one magnetic run in fifty ended in another state."}, "notes": ["A learned potential took the relaxation's first steps, and DFT finished it. No distortion of lower symmetry was looked for, except any that an order of spins or orbitals brings, so the crystal may be unstable against one.", "The hull is built from a list of measured and predicted phases of these elements, in the same method. Most of those were relaxed by a learned potential and then loosely by DFT, which in a few left the potential's cell as it was.", "In our tests the cohesive energies of 22 transition metals missed by 0.4 eV per atom on average, and a compound carries its elements' errors in proportion.", "A label such as F1 counts that element's sites, in the structure's order.", "The formation energy is relative to bcc K, bcc Na, bcc Nb, O₂ molecules and F₂ molecules.", "In a wide-gap oxide of Ti, V, Nb, Ta, Mo or W, the gap in r²SCAN is typically 0 to 15% below the measured edge of absorption, by our tests."], "values": {"formation_energy_eV_per_atom": -3.236, "energy_above_hull_meV_per_atom": 9, "cohesive_energy_eV_per_atom": 4.97, "band_gap_eV": 5.1, "gap_is_direct": false, "least_direct_gap_eV": 5.11, "density_g_per_cm3": 2.96, "volume_Å3_per_atom": 16.57, "magnetic_order": "none", "dimensions_of_bonding": 3, "is_polar": false, "nearest_neighbours_Å": {"Nb–O": 1.72, "Nb–F": 1.96, "Na–O": 2.28, "K–F": 2.84}, "neighbours": {"K": "12 F (8 at 2.84 and 4 at 2.96 Å) [KF₁₂ cuboctahedron]", "Na": "1 O at 2.28 Å and 5 F (4 at 2.28 and 1 at 2.35 Å) [NaOF₅ octahedron, angles 81 to 99°]", "Nb": "1 O at 1.72 Å and 5 F (4 at 1.96 and 1 at 2.17 Å) [NbOF₅ octahedron, uneven bonds, angles 80 to 100°]", "O": "1 Nb at 1.72 Å and 1 Na at 2.28 Å", "F1": "1 Nb at 2.17 Å, 1 Na at 2.35 Å and 4 K at 2.96 Å", "F2": "1 Nb at 1.96 Å, 1 Na at 2.28 Å and 2 K at 2.84 Å"}, "shortest_distances_of_other_pairs_Å": {"K–Nb": 3.72, "K–Na": 3.73}, "lowest_mixture_of_other_formulas": [{"formula": "Na3NbOF6", "space_group": "P2_12_12_1", "share_of_atoms": 0.407, "formation_energy_eV_per_atom": -3.175, "structure_is_from": "the Materials Project"}, {"formula": "K2Nb2O3F6", "space_group": "Pnma", "share_of_atoms": 0.289, "formation_energy_eV_per_atom": -3.24, "structure_is_by_analogy": true}, {"formula": "K2NbF7", "space_group": "P2_1/c", "share_of_atoms": 0.222, "formation_energy_eV_per_atom": -3.384, "structure_is_from": "the Materials Project"}, {"formula": "K3NbOF6", "space_group": "P2_12_12_1", "share_of_atoms": 0.082, "formation_energy_eV_per_atom": -3.228, "structure_is_by_analogy": true}], "energy_above_that_mixture_meV_per_atom": 9}, "measured": ["Measured on KNaNbOF5 (Pna21): volume 15.75 Å³/atom (153 K, diffraction)."], "structure": {"origin_choice": 2, "cell": {"a": 5.918, "c": 8.514}, "sites": [["K", "2a", 0.75, 0.25, 0], ["Na", "2c", 0.25, 0.25, 0.266], ["Nb", "2c", 0.25, 0.25, 0.736], ["O", "2c", 0.25, 0.25, 0.5336], ["F", "2c", 0.25, 0.25, 0.9905], ["F", "8j", 0.0191, 0.0191, 0.7751]], "relaxed_in": "r²SCAN", "before_relaxation": {"source": "a calculated one from the Materials Project", "space_group": "P4/nmm", "origin_choice": 2, "cell": {"a": 6.079, "c": 8.64}, "sites": [["K", "2a", 0.75, 0.25, 0], ["Na", "2c", 0.25, 0.25, 0.2679], ["Nb", "2c", 0.25, 0.25, 0.7372], ["O", "2c", 0.25, 0.25, 0.5339], ["F", "2c", 0.25, 0.25, 0.99], ["F", "8j", 0.0212, 0.0212, 0.7753]]}}, "notes_on_the_results": {"notes": ["Through its 1 O and 5 F, Na shares corners with 6 Nb. Through its 1 O and 5 F, Nb shares corners with 6 Na. That count leaves out K.", "Another structure of this formula, a measured one (COD 4110148) in space group Pna2_1, lies 4 meV per atom below the crystal, which counts as a tie, and its volume is about 5% smaller.", "The relaxed crystal is itself among the listed phases, one from the Materials Project, and the Materials Project or the COD lists a sample in its space group.", "No moments survive from a start with parallel spins.", "The band gap is indirect, from X to Γ. The least direct gap lies at a point near k = (0, 0, 0.13). Here k is in the reciprocal axes of the conventional cell."]}, "run_times": {"relaxation_and_ground_state": ["r²SCAN single point, 2 runs (18 atoms): 11 s (36 k-points, spin-polarised) and 12 s (150 k-points) on 4 vCPUs (AMD EPYC).", "r²SCAN relaxation (18 atoms, 36 k-points, 7 steps): 14 s on 4 vCPUs (AMD EPYC).", "r²SCAN single point with band energies (18 atoms, 36 k-points, bands at 65 k-points): 9 s on 16 vCPUs (AMD EPYC).", "r²SCAN single point with band energies, 2 runs (18 atoms, 36 k-points): 10 s (bands at 12 k-points) and 14 s (bands at 34 k-points) on 4 vCPUs (AMD EPYC).", "Together these used 6.5 vCPU-minutes."]}}